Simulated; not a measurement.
{"film": "amorphous In–Ga–Zn oxide (In:Ga:Zn = 4:2:3)", "defect": "one added H", "method": "Plane-wave PAW DFT in VASP 6.6.1, with the potentials In_d, Ga_d_GW, Zn, O and H, at 450 eV, in a periodic amorphous cell of about 72 metal atoms, made self-consistent at the one k-point (¼, ¼, ¼). Each run begins with a rough one in PBEsol, which in a charged cell gives a BRMIX warning, as it starts from neutral atoms. Every run is a single point at a structure that r²SCAN relaxed in our DFT code, in a cell that a learned potential had quenched. A defect's structure is a minimum from a search about one site. It needn't be the lowest there, nor its charge the stable one. The cell has one defect for about 100 O, and a uniform background cancels any charge. Its O are matched to the perfect film's by the least movement, which also names any vacant site, and a distance from the defect is from the nearest of that site and its H. r²SCAN and LAK are meta-GGAs, and HSE06 is a screened hybrid. A hyperfine coupling, as ESR or ENDOR sees it, is between the cell's one unpaired electron and a nucleus, with the atoms at rest, scalar relativity and no spin–orbit coupling. It has an isotropic (Fermi contact) part and a dipolar one, and its principal values include both. The core's polarisation is included for O, and left out for the metals. The nuclear g-factors are 5.586 for ¹H, −0.758 for ¹⁷O, 1.231 for ¹¹⁵In, 1.344 for ⁶⁹Ga and 0.350 for ⁶⁷Zn, from PySCF's table. An atom's spin is that within its own sphere, so the atoms' spins add up to less than one, and H's small sphere holds only about 37% of a neutral H atom's. The spread is the share of the atoms over which the spin lies, by the participation ratio of their spins' sizes. The pattern's standard deviation is that in field of all the ESR lines together, resolved splittings included, from the couplings of all the cell's In, Ga and H, taken as those isotopes, over all directions, at a g of 2 and in a much greater field. It isn't one line's width, and where one nucleus gives most of it, ESR may see separate lines. In, Ga and Zn count as bonded to O within 2.65, 2.35 and 2.5 Å, and to H within 2.45, 2.2 and 2.25, and H to O within 1.3.", "film's_making": "The film is modelled by 6 cubic, periodic and stoichiometric cells of 168 atoms, with no surface and no hydrogen of their own. A learned potential cooled each from a melt, at 10 K/ps from 1,900 to 700 K, at no pressure. 2 more of this film's cells were dropped for beginning to crystallise. r²SCAN relaxed the cells to zero pressure, though a cube keeps a shear stress of about 1 GPa, and aged them: it put a vacancy (neutral, and +2) or a proton at each O, or a hydride beside each metal atom, relaxed, undid that and relaxed again, and kept any form that was over 0.04 eV lower with no O–O or metal–metal bond. A wider search can still find lower ones. A sputtered or ALD film isn't made so, and its structure may differ.", "known_errors": "Such a form is almost never the stable one, and many sites have none. Of about 2,100, 99% lay over the mean of the two neighbouring charges in HSE06, and a neutral H atom by 1.7 to 3.2 eV. In eight small radicals in r²SCAN, each element's largest principal values were on average within 3% of those of PySCF with all electrons. In another, whose spin lies in a p orbital of O, r²SCAN's isotropic part there was 50% too large, and HSE06's 4%. At a Zn with spin in its d shell, the core's term that is left out can exceed the isotropic coupling. In six defects' cells in r²SCAN, four k-points moved the largest isotropic coupling by at most 3%, though in three the gap closed, so a larger cell, which wasn't tried, might not hold the electron so. LAK's and HSE06's values are at r²SCAN's structure, and would differ at their own. No second code has repeated a film.", "lab_check": "Against the largest principal values at ten nuclei, of interstitial Zn in ZnSe, H in CaF₂, muonium in MgO and the radicals ZnH, GaO and InO, HSE06's median miss was 5%, with eight within 30%, which passes our bars of 15% and three quarters. r²SCAN's was 5%, and LAK's 6%. But the only Ga and In among them, in GaO and InO, were 46 and 68% too small in HSE06, 30 and 44% in r²SCAN, and 10 and 12% in LAK. We found no measured coupling of a vacancy, or in a film.", "series": "Hyperfine couplings: added H atoms in amorphous In–Ga–Zn oxide (In:Ga:Zn = 4:2:3)", "cell": {"name": "cell 5, site 72", "atoms_with_no_defect": "In32 Ga16 Zn24 O96", "side_Å": 12.91, "film's_density_g/cm³": 6.04}, "charge": "0", "hydrogen_is": "H on metal", "about_this_form": ["This form is a minimum in r²SCAN, but not in HSE06. Relaxing it in HSE06 in our DFT code led to another structure, with a move of 2.1 Å and a formation energy about 2.3 eV lower, whose highest electron lies in the conduction band. All values here, HSE06's included, are at r²SCAN's structure."], "electrons": "one fewer than O²⁻, OH⁻, H⁻ and H₂ need, as with a neutral H atom or a hole on O", "spin's_spread": {"r²SCAN": 0.039, "LAK": 0.039, "HSE06": 0.032}, "atom_with_the_most_spin_in_its_sphere": {"r²SCAN": "H 168", "LAK": "H 168", "HSE06": "H 168"}, "nuclei,_which_are_any_H_and_the_atoms_with_the_most_spin_or_contact_density": [{"nucleus": "¹H of atom 168", "neighbours_(and_how_many_O_each_metal_has)": "Zn at 1.72 Å (4 O), In at 2.38 Å (5 O); nearest O at 2.33 and 2.63 Å", "spin_in_s,_p_and_d": {"r²SCAN": "0.221 0.000 0.000", "LAK": "0.219 0.000 0.000", "HSE06": "0.248 0.000 0.000"}, "isotropic_coupling_MHz": {"HSE06": 940}, "principal_values_MHz": {"HSE06": [938, 940, 943]}}, {"nucleus": "¹⁷O of atom 87", "neighbours_(and_how_many_O_each_metal_has)": "Zn at 1.90 Å (4 O), In at 2.12 Å (5 O), In at 2.15 Å (5 O)", "from_the_defect_Å": 2.33, "in_the_perfect_film": "Zn at 1.88 Å (4 O), In at 2.13 Å (5 O), In at 2.14 Å (5 O)", "moved_from_there_Å": 0.05, "spin_in_s,_p_and_d": {"r²SCAN": "0.006 0.137 0.000", "LAK": "0.007 0.147 0.000", "HSE06": "0.007 0.139 0.000"}, "isotropic_coupling_MHz": {"HSE06": -51}, "principal_values_MHz": {"HSE06": [-25, -25, -103]}}, {"nucleus": "⁶⁷Zn of atom 66", "neighbours": "O at 1.90, 1.97, 2.04 and 2.15 Å; H at 1.72 Å; nearest metal Zn at 2.76 Å", "from_the_defect_Å": 1.72, "in_the_perfect_film": "O at 1.88, 1.94, 2.04 and 2.15 Å; nearest metal Zn at 2.78 Å", "moved_from_there_Å": 0.13, "spin_in_s,_p_and_d": {"r²SCAN": "-0.018 -0.001 0.100", "LAK": "-0.019 -0.004 0.107", "HSE06": "-0.017 0.002 0.088"}, "isotropic_coupling_MHz": {"HSE06": -80}, "principal_values_MHz": {"HSE06": [-61, -79, -100]}}, {"nucleus": "¹⁷O of atom 159", "neighbours_(and_how_many_O_each_metal_has)": "Zn at 1.97 Å (4 O), Zn at 1.98 Å (4 O), In at 2.14 Å (5 O), In at 2.22 Å (5 O)", "from_the_defect_Å": 2.64, "in_the_perfect_film": "Zn at 1.94 Å (4 O), Zn at 1.98 Å (4 O), In at 2.14 Å (5 O), In at 2.23 Å (5 O)", "moved_from_there_Å": 0.05, "spin_in_s,_p_and_d": {"r²SCAN": "0.003 0.063 0.000", "LAK": "0.003 0.065 0.000", "HSE06": "0.003 0.060 0.000"}, "isotropic_coupling_MHz": {"HSE06": -19.0}, "principal_values_MHz": {"HSE06": [-7.1, -7.4, -42.5]}}, {"nucleus": "¹¹⁵In of atom 1", "neighbours": "O at 2.07, 2.09, 2.13, 2.20 and 2.29 Å; H at 2.38 Å; nearest metal In at 2.92 Å", "from_the_defect_Å": 2.38, "in_the_perfect_film": "O at 2.07, 2.08, 2.09, 2.22 and 2.30 Å; nearest metal In at 2.92 Å", "moved_from_there_Å": 0.12, "spin_in_s,_p_and_d": {"r²SCAN": "-0.004 0.001 0.007", "LAK": "-0.004 0.001 0.007", "HSE06": "-0.004 0.001 0.007"}, "isotropic_coupling_MHz": {"HSE06": -119}, "principal_values_MHz": {"HSE06": [-103, -126, -128]}}, {"nucleus": "¹¹⁵In of atom 24", "neighbours": "O at 2.08, 2.08, 2.10, 2.14 and 2.22 Å; nearest metal Zn at 2.97 Å", "from_the_defect_Å": 3.18, "in_the_perfect_film": "O at 2.08, 2.09, 2.10, 2.14 and 2.21 Å; nearest metal Zn at 2.98 Å", "moved_from_there_Å": 0.03, "spin_in_s,_p_and_d": {"r²SCAN": "-0.001 -0.001 0.000", "LAK": "-0.001 -0.002 0.000", "HSE06": "-0.001 -0.001 0.000"}, "isotropic_coupling_MHz": {"HSE06": -29.1}, "principal_values_MHz": {"HSE06": [-28.6, -29.1, -29.7]}}, {"nucleus": "¹¹⁵In of atom 14", "neighbours": "O at 2.09, 2.11, 2.15, 2.17 and 2.23 Å; nearest metal Ga at 3.09 Å", "from_the_defect_Å": 3.63, "in_the_perfect_film": "O at 2.09, 2.11, 2.14, 2.18 and 2.24 Å; nearest metal Ga at 3.08 Å", "moved_from_there_Å": 0.02, "spin_in_s,_p_and_d": {"r²SCAN": "-0.001 -0.001 0.001", "LAK": "-0.002 -0.001 0.001", "HSE06": "-0.001 -0.001 0.001"}, "isotropic_coupling_MHz": {"HSE06": -39.6}, "principal_values_MHz": {"HSE06": [-37.2, -40.5, -41.3]}}], "ESR_pattern's_standard_deviation_mT": {"whole": {"r²SCAN": 20.2, "LAK": 20.1, "HSE06": 21.8}, "without_the_nucleus_that_adds_most": {"r²SCAN": 13.3, "LAK": 13.4, "HSE06": 14.0}}, "run_times": ["r²SCAN single point with spin, and hyperfine couplings, in VASP (169 atoms): 2,249 s on 16 vCPUs (AMD EPYC).", "LAK single point with spin, and hyperfine couplings, in VASP (169 atoms): 3,059 s on 16 vCPUs (AMD EPYC).", "HSE06 single point with spin, and hyperfine couplings, in VASP (169 atoms): 3,394 s on 32 vCPUs (Intel Xeon)."]}